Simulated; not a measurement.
{"formula": "C", "space_group": "P6_3/mmc", "property": "optical response and colour of a metal", "method": {"name": "r²SCAN+rVV10", "program": "dft", "known_error": "In our tests on 21 metals, its reflectance near 633 nm missed the measured one by 4 percentage points in the median, but by 19 to 28 in copper, TiN and AuAl₂, and in an earlier test by 38 in VN."}, "notes": ["The spectrum is that of independent particles, without local fields or spin–orbit coupling. The free electrons' damping isn't calculated, but taken as 0.1 eV. The transitions between bands are smeared by 0.1 eV, and their lifetimes, which would smooth peaks and dips, are left out.", "A reflectance is a flat surface's at normal incidence, and the colour is that of its mirror reflection in daylight. They and ε are means over polarisations. The film is free-standing and has that mean ε, and the sunlight is AM1.5G. The sphere is far smaller than the wavelength, and a value for a range is a mean over photon energy. The dip is the lowest clear local minimum from 390 to 750 nm, and its place is only rough.", "Local fields would change ε most for light polarised perpendicular to its layers."], "caution": "Some of these results are doubtful; see the notes after them.", "values": {"unscreened_plasma_energy_of_free_electrons_eV": null, "polarisation_of_plasmon_and_onset": "none, as they are those of the mean ε", "lowest_plasmon_eV": null, "interband_onset_eV": null, "reflectance_percent": {"450 nm": 24, "550 nm": 24, "633 nm": 25, "650 nm": 25}, "permittivity_at_633_nm": {"ε1": 4.7, "ε2": 5.8}, "dip_in_reflectance": {"wavelength_nm": 460, "reflectance_percent": 24}, "interband_ε2": {"0.5 eV": 18, "0.75 eV": 14, "1 eV": 10, "1.25 eV": 8.0, "1.5 eV": 6.8, "2 eV": 5.8, "3 eV": 5.4, "5 eV": 3.6}, "colour_CIELAB": {"L*": 56, "a*": 1, "b*": 1, "C*": 1}, "sunlight_absorbed_by_an_opaque_piece_percent": 72, "daylight_through_a_10_nm_film_percent": 57, "width_of_hyperbolic_range_eV": 0.0, "absorption_of_a_small_sphere_in_water_um2_per_um3": {"400 to 700 nm": 10, "700 to 1350 nm": 5.9}, "mean_interband_ε2_from_800_to_2500_nm": 11}, "structure": {"cell": {"a": 2.455, "c": 6.679}, "sites": [["C", "2b", 0, 0, 0.25], ["C", "2c", "1/3", "2/3", 0.25]], "relaxed_in": "r²SCAN+rVV10", "starting_structure": "a calculated one from the Materials Project"}, "ground_state": {"method": "r²SCAN+rVV10", "program": "dft", "energy_above_hull_meV_per_atom": 0, "magnetic_order": "none"}, "notes_on_the_results": {"notes": ["In this method it is a semimetal, whose few free carriers depend on how the Fermi level is smeared. Their plasma energy comes out about 0.8 eV (1.0 across c and 0.1 along c), which is too rough to count as a value, and the plasmon gets none either.", "Up to 8 eV, the mean ε₂ of the transitions between bands has a local peak of 11 at 4.4 eV. It is already over 1 at 0.3 eV, the lowest energy that is looked at, so no onset is given.", "At 633 nm, by axis, ε is 5.4 + 8.5i across c and 3.1 + 0.46i along c. Depending on the polarisation, it reflects 33% across c and 8% along c, a contrast of 25 points.", "The absorption of a small sphere of it in water has no strong, clear peak between 0.5 and 5 eV, but rises to 68 μm² per μm³ by 5 eV. The sphere's plasmon needs ε₁ near −3.5 and a small ε₂.", "From 4.35 eV to 7.09 eV, ε₁ is negative for one polarisation and positive for another. But to count as hyperbolic it has to be larger in size than ε₂ in both, and no such range is 0.05 eV wide. Within that stretch it comes nearest at 5.56 eV, where ε is −2.7 + 2.8i across c and 2.7 + 0.21i along c.", "The remaining notes are on the crystal's structure and ground state.", "The crystal's relaxation moved far from the starting structure.", "The ground state's bands, in r²SCAN+rVV10, touch or overlap only slightly, and that functional can close a real gap."]}, "run_times": {"this_property": ["r²SCAN+rVV10 single point with independent-particle optics (4 atoms, 2,268 k-points, 14 empty bands): 5.6 min on 4 vCPUs (AMD EPYC)."]}}